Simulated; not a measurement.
{"material": "amorphous ZrSiO₄", "defect": "W in place of Zr", "method": "These results are calculated by density functional theory, in the hybrid HSE06 unless a key names another functional. The film is modelled by 6 periodic cells, with no surface, which were chosen from 8 for a low energy, a wide gap and few dangling bonds. First the learned potential PET-MAD-S 1.6 quenched them from the melt at about 70 K/ps, with springs to keep hot anions from pairing. r²SCAN then aged each by keeping whichever of over 100 local disturbances lowered it, and r²SCAN+rVV10 relaxed it to zero stress. Plain r²SCAN then relaxed its atoms once more. Each site is a random Zr atom of a cell. The film only relaxes about the defect, and isn't melted or annealed with it, so an impurity that was there during growth may be bonded otherwise. Our plane-wave PAW DFT code relaxed each charge at fixed volume and spin, first in r²SCAN (500 eV) from distorted starts and from the neighbouring charges' structures, and then in HSE06 (450 eV) from the best of those, at Γ. Spin–orbit coupling and zero-point motion are left out. Charged cells have Kumagai and Oba's correction, and vertical levels that of Gake et al., both in our own code, with the film's dielectric constants from perturbation theory in r²SCAN, at Γ in one to three of its cells.", "known_error": "In our tests, mostly on vacancies, H and main-group guests in oxides and nitrides, a site's thermodynamic level in HSE06 moved by 0.05 eV in VASP at the same structures (root mean square), by 0.2 in a cell four times as large, and by 0.2 with 60% more starts, which moved a mean of six sites by 0.1. Most hardly moved, and a few by 1 eV or more. Those starts moved HSE06's vertical levels by 0.4 eV, and formation energies in both HSE06 and r²SCAN by 0.2, apart from two sites in Si₃N₄. Where we compared them, HSE06's gaps of such cells lay from about 1.5 eV under measured ones (SiO₂ and AlN) to about 1 over (Nb₂O₅), so whether a level near an edge is in a real film's gap isn't settled.", "check_against_measurements": "In HSE06, eleven vertical levels in amorphous oxides were 0.9 eV from measured absorption, photoemission and detrapping energies (root mean square), which misses our bar of 0.6, though an absorption also has the attraction that these leave out. The error in a change was 1.2 eV, against 2.1 for predicting none. HSE06's thermodynamic levels in two silicate glasses failed against redox potentials in melts: under 80% of pairs were in order, and changes were worse than predicting none. A melt compensates each charge and these cells don't, and the errors follow the defect's charge, by about 1 eV for each unit.", "definitions": "A level is the Fermi level at which two relaxed charges are equal in energy, whatever barrier lies between them. A vertical level keeps the atoms of its first charge, and has no attraction between electron and hole. Each method's edges are its own highest filled and lowest empty levels of the same cell with nothing added. They can be tail states, and they and the film's own traps can lie on the miscoordinated atoms that a fast quench leaves. U is the level at which a charge gains an electron less that at which it loses one. It is given only at sites where every carrier is on or beside the defect, and the spin on the W changes in both steps with no bond between anions made or broken, so its mean needn't be the difference of the mean levels. A carrier counts as spread if under about half of it lies in a sphere of 15 atoms' volume. So small a cell can't hold a shallow, hydrogen-like state. A state with no unpaired electron is spin-restricted. Each method has its own state of each charge, which is the lowest that it found, except that one with a spread carrier has to be 0.7 eV lower to count, and one with a carrier trapped elsewhere 0.5 eV. Charges that weren't tried can be lower, as the film itself can trap further carriers. A bond is any contact within 0.45 Å of the covalent radii's sum that no third atom bridges at over 80°. Formation energies have the Fermi level at the method's own valence edge, and exchange atoms with bcc W and ω-Zr. They leave out what the glass itself gained, where undoing the defect shows a gain. If the W held all the change, its formal valence would be the charge plus 4. An atom's spin or share is that in its Voronoi cell.", "charges_tried": ["+2", "+1", "0", "−1"], "site": "2 of 6", "place_angstrom": [0.59, 4.82, 2.38], "bonds_of_the_Zr_that_was_there_in_r2scan": "O at 1.93, O at 2.11, O at 2.16, O at 2.19, O at 2.22, O at 2.23 Å", "the_host_cells_atoms_by_number_of_bonds_in_r2scan": {"O": {"2": 32, "3": 39, "4": 1}, "Si": {"4": 18}, "Zr": {"5": 3, "6": 7, "7": 8}}, "structure_before_relaxing_made_from_the_r2scan_host": {"lattice_angstrom": [[11.028, 0.114, 0.381], [0.112, 11.26, 0.017], [0.367, 0.01, 11.612]], "positions_angstrom": {"O1": [5.9, 6.84, 2.68], "O2": [11.51, 11.15, 10.94], "O3": [-0.08, 6.08, 7.48], "O4": [7.45, 10.49, 5.19], "O5": [1.99, 9.55, 8.91], "O6": [4.42, 2.88, 4.65], "O7": [8.17, 1.47, 6.29], "O8": [6.18, 8.03, 11.2], "O9": [11.1, 9.07, 1.96], "O10": [3.85, 5.33, 5.72], "O11": [1.14, 10.84, 6.61], "O12": [5.14, 4.31, 2.47], "O13": [6.89, -0.25, 10.3], "O14": [5.23, 5.64, 10.82], "O15": [6.33, 10.91, 7.71], "O16": [4.76, 4.67, 8.41], "O17": [9.39, 10.22, 3.48], "O18": [1.28, 6.15, 5.4], "O19": [2.7, 10.31, 11.41], "O20": [9.18, 3.65, 7.45], "O21": [5.06, 1.32, 9.52], "O22": [7.92, 8.37, 1.56], "O23": [2.5, 5.04, 3.43], "O24": [4.96, 10.0, 1.11], "O25": [2.21, 4.19, 0.99], "O26": [0.69, 2.37, -0.25], "O27": [0.73, 9.95, 4.07], "O28": [0.64, 6.53, 1.48], "O29": [8.57, 1.56, 2.5], "O30": [10.12, 5.06, 4.32], "O31": [0.73, 7.97, 10.87], "O32": [3.21, 3.15, 10.12], "O33": [4.71, 0.4, 5.49], "O34": [3.58, 7.67, 10.35], "O35": [8.69, 6.06, 6.06], "O36": [5.48, 9.4, 3.85], "O37": [2.67, 9.38, 2.21], "O38": [9.8, 10.63, 6.08], "O39": [6.49, 1.42, 3.72], "O40": [2.38, 7.22, 7.5], "O41": [5.49, 8.11, 7.44], "O42": [6.31, 1.74, 0.93], "O43": [1.35, 2.84, 3.07], "O44": [0.28, 8.41, 6.22], "O45": [6.96, 8.01, 5.37], "O46": [8.93, 7.3, 3.62], "O47": [3.3, 7.43, 4.28], "O48": [8.22, 8.9, 7.86], "O49": [6.65, 3.68, 10.05], "O50": [3.56, 2.24, 7.54], "O51": [9.72, -0.35, 8.96], "O52": [9.34, 9.4, 11.16], "O53": [7.37, 5.11, 3.98], "O54": [0.77, 3.35, 5.64], "O55": [2.47, 0.75, 9.19], "O56": [6.58, 3.38, 6.86], "O57": [9.16, 0.73, 11.39], "O58": [6.99, 6.0, 8.78], "O59": [2.14, 1.23, 4.93], "O60": [10.07, 3.92, 1.77], "O61": [9.07, 3.21, 11.47], "O62": [11.26, 11.65, 2.22], "O63": [9.76, 5.94, 11.79], "O64": [7.19, 10.71, 2.08], "O65": [4.05, 1.13, 2.92], "O66": [3.71, 9.79, 6.68], "O67": [3.67, 7.16, 1.07], "O68": [7.88, 1.68, 8.68], "O69": [7.44, 4.88, 1.45], "O70": [4.62, 10.0, 9.46], "O71": [3.1, 1.89, 0.81], "O72": [10.48, 1.61, 4.68], "Si73": [2.78, 5.98, 4.74], "Si74": [9.98, 10.76, 10.54], "Si75": [8.7, 5.94, 4.43], "Si76": [4.84, 7.13, 11.24], "Si77": [7.92, 2.66, 7.37], "Si78": [7.03, 1.06, 2.18], "Si79": [4.93, 1.39, 4.27], "Si80": [2.52, 2.94, 11.58], "Si81": [6.42, 5.31, 2.64], "Si82": [0.9, 2.18, 4.51], "Si83": [8.86, 4.54, 0.78], "Si84": [5.93, 5.01, 9.49], "Si85": [1.97, 10.68, 10.0], "Si86": [0.98, 7.07, 6.77], "Si87": [5.77, 11.04, 9.24], "Si88": [3.6, 1.94, 9.15], "Si89": [0.27, 9.91, 5.64], "Si90": [10.96, 10.26, 3.03], "Zr91": [4.66, 3.81, 6.65], "Zr92": [7.49, 2.06, 10.69], "Zr93": [2.79, 0.36, 6.58], "Zr94": [4.33, 8.17, 2.81], "Zr95": [1.81, 8.16, 0.52], "Zr96": [3.41, 11.06, 1.43], "Zr97": [10.44, 4.83, 6.52], "Zr98": [10.13, 1.74, 1.04], "Zr99": [8.72, 0.71, 4.54], "Zr100": [6.85, 9.54, 0.31], "Zr101": [3.47, 3.27, 2.59], "Zr102": [7.64, 8.94, 3.62], "Zr103": [3.64, 8.48, 8.39], "Zr104": [9.83, 7.77, 0.8], "Zr105": [5.68, 9.64, 5.95], "Zr106": [8.45, 10.87, 7.6], "Zr107": [7.38, 7.28, 7.28], "W108": [0.59, 4.82, 2.38]}}, "gap_in_hse06_ev": 5.5, "gap_in_r2scan_ev": 4.24, "levels": [{"charges": "+2/+1", "above_valence_edge_in_hse06_ev": 2.12, "below_conduction_edge_in_hse06_ev": 3.38, "above_valence_edge_in_r2scan_ev": 1.48}, {"charges": "+1/0", "above_valence_edge_in_hse06_ev": 3.86, "below_conduction_edge_in_hse06_ev": 1.63, "above_valence_edge_in_r2scan_ev": 3.13}, {"charges": "0/−1", "above_valence_edge_in_hse06_ev": 4.06, "below_conduction_edge_in_hse06_ev": 1.43, "above_valence_edge_in_r2scan_ev": 3.32}], "vertical_levels": [{"from_charge": "+2", "to_charge": "+1", "above_valence_edge_in_hse06_ev": 3.36, "below_conduction_edge_in_hse06_ev": 2.13}, {"from_charge": "+1", "to_charge": "+2", "above_valence_edge_in_hse06_ev": 0.82, "below_conduction_edge_in_hse06_ev": 4.67}, {"from_charge": "+1", "to_charge": "0", "above_valence_edge_in_hse06_ev": 5.2, "below_conduction_edge_in_hse06_ev": 0.3}, {"from_charge": "0", "to_charge": "+1", "above_valence_edge_in_hse06_ev": 2.14, "below_conduction_edge_in_hse06_ev": 3.36}, {"from_charge": "0", "to_charge": "−1", "above_valence_edge_in_hse06_ev": 5.28, "below_conduction_edge_in_hse06_ev": 0.22}, {"from_charge": "−1", "to_charge": "0", "above_valence_edge_in_hse06_ev": 2.79, "below_conduction_edge_in_hse06_ev": 2.71}], "u_by_charge_in_hse06_ev": {"+1": 1.75, "0": 0.2}, "states_in_hse06": [{"charge": "+2", "unpaired_electrons": 0, "lowest_of_the_charges_tried_at_fermi_levels": "below 2.12 eV", "formation_energy_in_r2scan_ev": 1.55, "correction_included_in_hse06_ev": 0.48, "bonds_of_the_added_W": "O at 1.70, O at 1.86, O at 1.98, O at 1.98, O at 2.06, O at 2.08 Å", "unpaired_electrons_tried_in_either_method": [0], "starts": {"HSE06": 1, "r²SCAN": 7}, "largest_force_ev_per_angstrom": 0.027, "relaxed_positions_of_atoms_that_moved_over_0.15_angstrom": {"O5": [2.03, 9.38, 9.53], "O9": [11.26, 9.0, 1.9], "O10": [3.68, 5.27, 5.69], "O14": [5.39, 5.64, 10.88], "O18": [1.15, 6.17, 5.53], "O19": [2.74, 10.79, 11.47], "O23": [2.2, 5.06, 3.47], "O24": [5.09, 10.35, 0.81], "O25": [1.82, 4.29, 1.04], "O28": [0.16, 6.25, 1.88], "O31": [0.94, 7.48, 11.11], "O34": [3.82, 7.64, 10.22], "O37": [2.87, 9.48, 2.07], "O40": [2.28, 7.37, 7.57], "O43": [1.2, 2.88, 3.12], "O44": [0.15, 8.42, 6.31], "O47": [3.15, 7.39, 4.25], "O52": [9.53, 9.28, 11.11], "O55": [2.43, 0.76, 9.01], "O57": [9.07, 0.56, 11.4], "O67": [3.65, 7.29, 0.95], "O69": [7.39, 4.73, 1.49], "O71": [3.09, 2.16, 1.01], "Si73": [2.58, 5.99, 4.78], "Si85": [1.97, 10.87, 10.06], "Si86": [0.88, 7.11, 6.9], "Zr95": [2.04, 8.5, 0.04], "Zr96": [3.58, 11.22, 1.45], "Zr98": [10.14, 1.5, 1.0], "Zr101": [3.44, 3.3, 2.78], "W108": [0.44, 4.66, 2.42]}}, {"charge": "+1", "unpaired_electrons": 1, "carriers": "on or beside the defect", "lowest_of_the_charges_tried_at_fermi_levels": "above 2.12 eV and below 3.86 eV", "formation_energy_in_r2scan_ev": 3.03, "correction_included_in_hse06_ev": 0.1, "bonds_of_the_added_W": "O at 1.71, O at 2.00, O at 2.07, O at 2.08, O at 2.09, O at 2.12 Å", "atoms_with_most_spin": [{"atom": "W108", "spin": 0.8}], "unpaired_electrons_tried_in_either_method": [1], "starts": {"HSE06": 1, "r²SCAN": 10}, "largest_force_ev_per_angstrom": 0.012, "relaxed_positions_of_atoms_that_moved_over_0.15_angstrom": {"O5": [2.05, 9.39, 9.5], "O9": [11.28, 9.03, 1.9], "O19": [2.77, 10.77, 11.44], "O23": [2.32, 5.03, 3.46], "O24": [5.1, 10.26, 0.85], "O25": [2.03, 4.26, 1.08], "O28": [0.19, 6.25, 1.85], "O31": [0.92, 7.52, 11.09], "O34": [3.81, 7.64, 10.2], "O37": [2.84, 9.5, 2.07], "O40": [2.28, 7.38, 7.55], "O52": [9.52, 9.34, 11.17], "O55": [2.45, 0.76, 8.99], "O67": [3.65, 7.32, 0.93], "O71": [3.14, 2.09, 0.91], "Si85": [1.98, 10.88, 10.04], "Zr95": [2.03, 8.52, 0.04], "Zr96": [3.6, 11.21, 1.43], "W108": [0.5, 4.67, 2.44]}}, {"charge": "0", "unpaired_electrons": 2, "carriers": "on or beside the defect", "lowest_of_the_charges_tried_at_fermi_levels": "above 3.86 eV and below 4.06 eV", "formation_energy_in_r2scan_ev": 6.16, "bonds_of_the_added_W": "O at 1.87, O at 2.04, O at 2.08, O at 2.13, O at 2.13, O at 2.13 Å", "atoms_with_most_spin": [{"atom": "W108", "spin": 1.52}], "other_minima": [{"uncorrected_energy_over_this_in_hse06_ev": 0.1, "unpaired_electrons": 0}], "unpaired_electrons_tried_in_either_method": [0, 2], "starts": {"HSE06": 4, "r²SCAN": 15}, "largest_force_ev_per_angstrom": 0.033, "relaxed_positions_of_atoms_that_moved_over_0.15_angstrom": {"O9": [11.01, 8.91, 1.98], "O19": [2.88, 10.84, 11.28], "O28": [0.87, 6.37, 1.67], "O31": [0.73, 7.83, 10.94], "O37": [2.61, 9.32, 2.03], "O47": [3.22, 7.39, 4.15], "O55": [2.39, 0.79, 8.92], "Zr95": [1.76, 7.86, 0.66], "Zr104": [9.71, 7.86, 0.7], "W108": [0.63, 4.66, 2.4]}}, {"charge": "−1", "unpaired_electrons": 3, "carriers": "on or beside the defect", "lowest_of_the_charges_tried_at_fermi_levels": "above 4.06 eV", "formation_energy_in_r2scan_ev": 9.49, "correction_included_in_hse06_ev": 0.14, "bonds_of_the_added_W": "O at 2.07, O at 2.13, O at 2.13, O at 2.15, O at 2.15, O at 2.22 Å", "atoms_with_most_spin": [{"atom": "W108", "spin": 2.29}, {"atom": "O28", "spin": 0.12, "from_the_added_atom_angstrom": 2.1, "bonds": "Zr at 1.98, W at 2.07, Zr at 2.33 Å"}, {"atom": "O60", "spin": 0.1, "from_the_added_atom_angstrom": 2.1, "bonds": "Si at 1.66, W at 2.13, Zr at 2.20 Å"}], "other_minima": [{"uncorrected_energy_over_this_in_hse06_ev": 0.63, "unpaired_electrons": 1}], "unpaired_electrons_tried_in_either_method": [1, 3], "starts": {"HSE06": 2, "r²SCAN": 17}, "largest_force_ev_per_angstrom": 0.044, "relaxed_positions_of_atoms_that_moved_over_0.15_angstrom": {"O19": [2.88, 10.77, 11.28], "O37": [2.64, 9.35, 2.06], "O55": [2.41, 0.79, 8.95], "Zr95": [1.72, 7.91, 0.64], "W108": [0.64, 4.67, 2.38]}}]}